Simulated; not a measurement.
{"step": "CHCHCHCCH* → CHCHCCH* + CH*", "face": "IrSi(011)", "about": "Part of a network of reactions for the thermal atomic layer deposition of IrSi on itself. The slab was cut from the crystal at rev-vdW-DF2's lattice (a = 5.556, b = 3.295, c = 6.265 Å), and is 7.4 Å thick, with its lowest 50% of atoms held and Si outermost. In rev-vdW-DF2 it had the lowest surface energy, by only 1 to 3%, of 38 endings of 9 low-index faces that aren't polar, each in its smallest cell, at chemical potentials midway between those of the film's equilibria with its two neighbouring solids. In rev-vdW-DF2's tests of this slab with Cl, CO and an adatom, a finer k-mesh than the energies' moved an energy of adsorption by up to 0.03 eV (1.6%), and more held layers by 0.07 eV (4.1%), where the percentages are of those energies' mean size.", "method": "Plane-wave PAW DFT in our DFT code. rev-vdW-DF2 made the structures and vibrations, from starts that learned potentials proposed, and r²SCAN+rVV10, optB88-vdW and RPBE are single points on those structures. optB88-vdW is close kin to rev-vdW-DF2, so their agreement shows little, and RPBE has no dispersion, so it binds large fragments too weakly. A star marks what is adsorbed. Each fragment is alone in its cell on a clean face, where a film that grows is crowded and rough. Energies are electronic, with no zero-point energy unless they say so. The slab is Ir48Si48, with its lowest 48 atoms held, in a cell of 1.57 nm² by 25 Å, with a dipole correction. Its k-mesh is 2×2 shifted for structures and 2×2 shifted for energies, which are extrapolated from a Gaussian smearing of 0.2 eV. Each energy had a search for lower electronic states. rev-vdW-DF2's also tested for a magnet, and the other methods have spin only where it found one. Wavenumbers are with the slab held still, so by the reduced mass the stretch of a bond to one of its atoms is too low, by up to about half where that atom is much the lighter. Reactants and products are each at their lowest found, and apart, from runs that aren't among those timed here. Atoms count as bonded within 1.22 times the sum of their covalent radii plus 0.1 Å, and hollows of different stacking aren't told apart.", "search": "The learned potential PET-MAD began 18 scans and 40 guesses with the bonds half made, and refined the lowest, which it also tried at 24 other places. Another learned potential climbed from 32 copies of the lowest tops. DFT tried 2 of the lowest paths, and a lower one may exist. Moves between sites and conformers are taken to be faster than the step. One calculator jumped between all these structures, which is the likely cause of any warning on its trajectory's energy.", "known_errors": ["Against 15 barriers of small molecules on Ru, Rh, Ir and NiAl, derived from measurements (three are those of functionals that match molecular beams, one of them RPBE), the mean absolute error was 0.41 eV (46% of the mean size) in rev-vdW-DF2, 0.50 (55%) in r²SCAN+rVV10, 0.35 (39%) in optB88-vdW and 0.16 (18%) in RPBE. On average rev-vdW-DF2 put the 7 from the gas 0.56 eV (77%) too low, the 5 splittings on the surface 0.29 eV (31%) too low and the 3 recombinations 0.28 eV (22%) too high. In rev-vdW-DF2, 29 differences between them of over 0.2 eV (0.87 on average) were 58% off, and 86% had the right sign. So rev-vdW-DF2 missed our pass mark (0.2 eV and 25%, with differences under 50% off and 85% right in sign). RPBE met it. Trends between faces are barely tested. No measured case had a halogen, a precursor or a large ligand, or was on Mo or a silicide.", "A random 162 steps were searched again on PET-MAD alone, about three times as hard and from another seed. In rev-vdW-DF2 its top was over 0.1 eV lower (about 14% of a typical barrier) in 24, and that much higher in 11. Only 10 of the lower ones were converged saddles that lead to the products, and those were at most 0.5 eV lower.", "As a test of the program alone, VASP made r²SCAN+rVV10 single points on the same structures for 1099 steps of smaller fragments without spin. Its barriers differed from our DFT code's by a mean 0.004 eV (0.6% of their mean size), and by at most 0.03."], "outcome": "The top is a saddle that was converged on DFT's forces, with a negative curvature along its mode. DFT relaxations from its two sides gave the structures before and after it. Those could stop at 0.05 eV/Å, so either may be a shelf and no true minimum.", "top_above_the_reactants_eV": {"rev-vdW-DF2": 1.48, "r²SCAN+rVV10": 1.51, "optB88-vdW": 1.55, "RPBE": 1.53, "range": "0.07 eV, 5% of their mean size (0.07 eV without RPBE)"}, "reaction_energy_eV": {"rev-vdW-DF2": 0.68, "r²SCAN+rVV10": 0.64, "optB88-vdW": 0.73, "RPBE": 0.7, "range": "0.09 eV, 13% of their mean size (0.09 eV without RPBE)", "signs": "agree"}, "rates": {"about": "By transition-state theory, at kT/h over the highest in free energy of the top and the two sides, with no tunnelling, diffusion or count of equivalent paths. Where two fragments meet, a constant is per site, and is to be multiplied by both coverages. The adsorbate's atoms vibrate harmonically on a rigid slab, with imaginary modes and those under 50 cm⁻¹ raised to that, which understates the entropy of what is loosely bound.", "°C": [200, 300, 400], "forward": {"rev-vdW-DF2_zero_point_change_to_the_top_eV": -0.11, "rev-vdW-DF2_prefactor_over_the_top_at_300_°C_per_s": "8.1e+12", "log10_rate_constant_per_s": {"rev-vdW-DF2": [-1.8, 0.8, 2.7], "r²SCAN+rVV10": [-2.1, 0.6, 2.5], "optB88-vdW": [-2.5, 0.3, 2.2], "RPBE": [-2.3, 0.5, 2.4], "range": [0.7, 0.5, 0.5], "range_without_RPBE": [0.7, 0.5, 0.5]}}, "backward": {"rev-vdW-DF2_zero_point_change_to_the_top_eV": -0.04, "rev-vdW-DF2_prefactor_over_the_top_at_300_°C_per_s": "6.8e+12", "log10_rate_constant_per_s": {"rev-vdW-DF2": [4.6, 6.1, 7.1], "r²SCAN+rVV10": [3.9, 5.5, 6.6], "optB88-vdW": [4.4, 5.9, 7.0], "RPBE": [4.4, 5.9, 7.0], "range": [0.7, 0.6, 0.5], "range_without_RPBE": [0.7, 0.6, 0.5]}}}, "in_rev-vdW-DF2": {"apart": {"CHCHCHCCH*": "C to 1 Ir and 1 Si (×2); C to 2 Ir", "CH*": "C to 2 Ir and 1 Si", "CHCHCCH*": "C to 1 Ir and 1 Si; C to 2 Ir; C to 1 Si"}, "along_the_path": {"before": {"eV_against_the_top_on_the_structures_mesh": -1.11, "parting_C6–C8_Å": 1.54, "bonded": "C to 1 Ir and 1 Si (×2); C to 1 Ir; C to 1 Si"}, "top": {"eV_against_the_top_on_the_structures_mesh": 0.0, "parting_C6–C8_Å": 2.43, "bonded": "C to 1 Ir and 1 Si (×2); C to 2 Ir; C to 1 Si"}, "after": {"eV_against_the_top_on_the_structures_mesh": -0.29, "parting_C6–C8_Å": 3.58, "bonded": "C to 1 Ir and 1 Si (×2); C to 2 Ir; C to 1 Si"}}, "at_the_top": {"bonds_to_the_slab_Å": {"C1–Si(s)": [1.92], "C1–Ir(s)": [2.2], "C3–Ir(s)": [2.13, 2.49], "C6–Si(s)": [1.87], "C8–Si(s)": [1.84], "C8–Ir(s)": [2.02]}, "own_bonds_Å": {"C1–H2": 1.1, "C1–C3": 1.44, "C3–C4": 1.43, "C4–H5": 1.1, "C4–C6": 1.39, "C6–H7": 1.1, "C8–H9": 1.09}, "bader_charge_e": -2.28, "bader_charges_e": {"C1": -0.73, "H2": 0.04, "C3": -0.16, "C4": -0.0, "H5": 0.03, "C6": -0.69, "H7": 0.04, "C8": -0.88, "H9": 0.09}, "work_function_eV": {"clean": 4.95, "with_it": 4.61}, "d_band_centre_of_the_bonded_atoms_when_clean_eV": -2.12, "largest_move_of_a_slab_atom_Å": 0.3, "wavenumbers_cm-1": "303i 155 257 282 351 390 434 471 517 571 631 655 687 763 815 861 905 993 1123 1152 1222 1301 1394 2955 2995 3045 3064", "structure_Å": "C1 0.00 0.00 1.15; H2 -0.61 -0.10 2.06; C3 0.97 -1.05 0.99; C4 1.23 -1.93 2.08; H5 1.02 -1.56 3.09; C6 1.74 -3.21 1.91; H7 1.89 -3.83 2.80; C8 4.00 -2.89 1.09; H9 4.46 -3.36 1.97; Ir(s) -0.81 -0.80 -0.74; Si(s) -0.44 1.55 0.11; Ir(s) 1.81 -1.62 -0.88; Si(s) 1.62 -3.93 0.19; Ir(s) 3.86 -3.75 -0.73; Si(s) 4.08 -1.33 0.12"}}, "run_times": ["a search for a fragment's poses with the learned potential PET-MAD (105 atoms): 748 s on 16 vCPUs (Intel Xeon).", "a search for a step's saddles with the learned potential PET-MAD (105 atoms): 1,365 s on 16 vCPUs (AMD EPYC).", "rev-vdW-DF2 search for a saddle and its ends in our DFT code, with the learned potential PET-MAD choosing the steps (105 atoms): 750 s on 16 vCPUs (AMD EPYC).", "rev-vdW-DF2 relaxation of a slab in our DFT code (96 atoms): 55 s on 16 vCPUs (AMD EPYC).", "rev-vdW-DF2 single point on a slab in our DFT code, with a search for lower electronic states, 3 runs (96 to 105 atoms): 29 to 266 s each on 16 vCPUs (AMD EPYC).", "r²SCAN+rVV10 single point on a slab in our DFT code, with a search for lower electronic states, 2 runs (96 to 105 atoms): 116 to 604 s each on 16 vCPUs (AMD EPYC, Intel Xeon).", "optB88-vdW single point on a slab in our DFT code, with a search for lower electronic states, 2 runs (96 to 105 atoms): 31 to 38 s each on 16 vCPUs (AMD EPYC).", "RPBE single point on a slab in our DFT code, with a search for lower electronic states, 2 runs (96 to 105 atoms): 21 to 32 s each on 16 vCPUs (AMD EPYC).", "searches for saddles and their ends with a learned potential, and not DFT (105 atoms): 7 s on one shared H100.", "rev-vdW-DF2 force constants of an adsorbate by finite differences in our DFT code, 2 runs (105 atoms): 697 to 1,243 s each on 16 vCPUs (AMD EPYC, Intel Xeon)."]}